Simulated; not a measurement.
{"formula": "LaIr4In", "space_group": "F-43m", "property": "electric field gradients and quadrupole couplings", "method": {"name": "r²SCAN", "program": "dft", "known_error": "These runs use's own PAW data, which differ from the ground state's."}, "notes": ["The gradients are for atoms at rest. Vzz is the tensor's principal value of largest size. A coupling is the size of eQVzz/h, for the isotope's tabulated quadrupole moment Q (Stone, IAEA, INDC(NDS)-0833, 2021).", "Spin–orbit coupling is left out, which can move the gradients at and beside Ir and In. In our tests it moved some heavy elements' by next to nothing, and Bi's in Bi₂Se₃ by over half."], "values": {"sites": {"La": {"Vzz_1e21_V_per_m2": 0.0}, "Ir": {"Vzz_1e21_V_per_m2": -19.7, "asymmetry": 0.0, "Vzz_axis": "along ⟨111⟩", "isotope": "191Ir", "quadrupole_coupling_size_MHz": 389, "highest_NQR_line_MHz": 195}, "In": {"Vzz_1e21_V_per_m2": 0.0}}}, "structure": {"cell": {"a": 7.584}, "sites": [["La", "4a", 0, 0, 0], ["Ir", "16e", 0.6242, 0.6242, 0.6242], ["In", "4c", 0.25, 0.25, 0.25]], "relaxed_in": "r²SCAN", "starting_structure": "a calculated one from the Alexandria database"}, "ground_state": {"method": "r²SCAN", "program": "dft", "energy_above_hull_meV_per_atom": 109, "magnetic_order": "none"}, "notes_on_the_results": {"notes": ["Among the atoms of Ir, Vzz lies along 4 different directions.", "By Löwdin's projections in the DFT code, Ir's d orbitals hold 7.96 electrons, and dxy + dx²−y² − (dxz + dyz)/2 − dz² is +0.32, with z along the axis of Vzz. These counts move charge from anions to cations, so they compare only between sites with like neighbours, and to about 0.03 electron. A positive imbalance makes Vzz more positive, but uneven p orbitals, which aren't counted, often outweigh it.", "The gradient at Ir is less sure than the known error says."]}, "run_times": {"this_property": ["r²SCAN single point with electric field gradients (6 atoms, 15×15×15 k-mesh): 41 s on 4 vCPUs (Intel Xeon).", "r²SCAN single point with electric field gradients on a coarser k-mesh as a check (6 atoms, 12×12×12 k-mesh): 10 s on 4 vCPUs (Intel Xeon).", "r²SCAN single point (6 atoms, 9×9×9 k-mesh): 7 s on 4 vCPUs (AMD EPYC).", "Together these used 3.9 vCPU-minutes."]}}